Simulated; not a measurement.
{"formula": "AgMg2GaS4", "space_group": "I-42m", "property": "point defect", "of": {"defect": "Ho on Ag's site"}, "method": {"name": "r²SCAN supercell at one k-point, searched from several starting structures in PBEsol, corrected for its size, and set against HSE06's band edges, with the 4f electrons of Ho held in the core, as many as Ho³⁺ has", "program": "VASP 6.6.1, with our DFT code for the band edges and the permittivity, and pydefect 0.10.1 for the correction", "known_error": "This sort of defect wasn't checked systematically, but donors' levels deeper than 0.1 eV were 0.4 eV from measured ones on average, and anion vacancies' 0.6 eV; any level at which the 4f shell of Ho gains or loses an electron is missing, and so is any charge that needs one; formation energies were 0.5 eV off for Schottky and Frenkel pairs, nearly all in halides, and a like calculation of neutral oxygen vacancies was 0.8 eV off."}, "notes": ["Only the nearest neighbours are listed, so longer bonds may be left out.", "The remaining notes are on the crystal's structure and ground state.", "r²SCAN puts Cu's and Ag's filled d levels too high, so such a compound's gap is typically 0.6 to 1.1 eV too narrow, and can close."], "caution": "Some of these results are doubtful; see the notes after them.", "values": {"stable_charges": null, "transition_levels": null, "formation_energy_with_fermi_level_at_valence_band_top_eV": null, "formation_energy_with_fermi_level_in_mid_gap_eV": null}, "structure": {"cell": {"a": 5.737, "c": 10.749}, "sites": [["Ag", "2a", 0, 0, 0], ["Mg", "4d", 0, 0.5, 0.25], ["Ga", "2b", 0, 0, 0.5], ["S", "8i", 0.2285, 0.2285, 0.3763]], "relaxed_in": "r²SCAN", "starting_structure": "a calculated one from the Alexandria database"}, "ground_state": {"method": "r²SCAN", "program": "our DFT code", "energy_above_hull_meV_per_atom": 12, "magnetic_order": "none"}, "notes_on_the_results": {"notes": ["Charges from +2 to −2 were calculated, in a supercell of 48 atoms whose images lie 10.5 Å apart. There, at one mean-value k-point, away from Γ, VASP relaxed 17 defect structures with PBEsol, and then, with r²SCAN, the best at each charge that the defect held. A relaxation stops, often at its first step in the second functional, once it is predicted to gain under 4 meV more in the first or 8 meV in the second, and that gain is counted. One that runs out of steps may have up to 50 meV left. The size correction (after Kumagai and Oba) uses a static permittivity of 7.3.", "The band edges are HSE06's, by our DFT code, 3.3 eV apart. Aligned by the mean electrostatic potential, HSE06's valence-band top lies 0.54 eV below r²SCAN's, and its conduction-band bottom 0.13 eV above r²SCAN's, whose gap is 2.60 eV with the supercell's settings. Unless it is said below, a deep level stays put while those edges move, so its depth changes by that edge's shift.", "The defect's levels aren't settled, since at a charge of −2 the whole cell rearranged. Started from the same rearrangement, the perfect supercell gains nothing that matters in PBEsol, so the rearrangement is the defect's own, and reaches too far for this cell.", "The study goes on without counting those runs of the defect, so none of the numbers below is settled. That leaves no calculated state at a charge of −2, though one there may be stable. It may lie far lower, so any formation energy below may be far too high, and any charge beyond those that were calculated is a guess. As the Fermi level rises through the gap, the defect's charge goes from +2 to +1, then 0. (+2/+1) lies 2.24 eV above the valence-band top and 1.03 eV below the conduction-band bottom: its electron traps itself on a single Ho (one with 4 S neighbours). That comes from the closed shell's own orbital, counted from the band edge, which avoids the self-interaction that spreads such a carrier. This level moves with that edge, so HSE06's shift is no part of its depth. (+1/0) isn't settled: it comes out 2.64 eV above the valence-band top and 0.63 eV below the conduction-band bottom, but would move towards the trapped electron's level by as much as that one is too deep. The crossing (+2/0) doesn't depend on that, and lies 2.44 eV above the valence-band top.", "At a charge of +2, it has 4 S at 2.61 Å, where Ag had 4 S at 2.57 Å. At a charge of 0, it has 4 S at 2.48 to 2.82 Å and 1 Ga at 2.95 Å, where Ag had 4 S at 2.57 Å, and lies 0.5 Å off the site, and one Ga atom has moved 0.8 Å towards the defect's site. At a charge of +1 the defect has the trapped electron. 63% of its orbital is on one Ho, with 14% in all on two Ga nearby. The Ho's 4 bonds to S, of 2.61 Å, lengthen by 0.01 Å.", "Formation energy, not settled: 2.16 eV with the Fermi level in mid-gap (−1.11 eV at the valence-band top and 3.76 eV at the conduction-band bottom), under the conditions of growth that favour the defect most, with chemical potentials, counted from the elements at 0 K, of −4.76 eV for Ho and 0.00 eV for Ag, in equilibrium with elemental Ag, solid MgS from the Materials Project, solid AgGaS₂ from the Materials Project, solid Ho₂S₃ (structure by analogy) and solid MgGa₂S₄ from the Materials Project. Where the energy is below zero, the defect would form until it had moved the Fermi level. These energies put the crystal 12 meV per atom above its competing phases of other formulas, which is within the functional's error, so it is taken as level with them, which narrows the chemical potentials' range or fixes them.", "At a charge of +1 the defect can capture a hole from the valence-band top, which frees 2.24 eV. Its luminescence isn't settled, since its levels aren't, so these numbers are only for information. The atoms then move, by 2.7 amu^½ Å in mass-weighted distance, and give 0.25 eV to phonons, so the emission peaks at 1.98 eV. Of that relaxation, 0.14 eV is the correction for the cell's size, mostly for the ions' polarisation beyond it. The motion and its forces are only those within the cell. By the forces that set off that motion, the phonons' mean energy is 34 meV, and so the Huang–Rhys factor is 7.4. That makes the band 0.22 eV wide at half its height in the cold, and 0.29 eV at 300 K. The two states' parabolas cross 3.9 eV up, which is the classical barrier to capture without light. Any error in HSE06's gap passes into these energies.", "At a charge of −2 at least one starting structure didn't settle, or rearranged the whole cell, and is left out. The 4f electrons of Ho are held in the core, so any band edge, level or trapping that they would bring is left out.", "These further numbers aren't settled. A state at a charge of −2 isn't counted, since the whole cell rearranged. If it is counted, then by r²SCAN's own states, at +2, +1, 0, −1 and −2, without the trapped one, the uncounted state at a charge of −2 misses being stable by 0.20 eV."]}, "run_times": {"this_property": ["Our DFT code, r²SCAN single point (8 atoms, 75 k-points): 8 s on 4 vCPUs (Intel Xeon Platinum 8488C).", "Our DFT code, HSE06 single point with band energies (8 atoms, 75 k-points, bands at 1 k-point): 30 s on 16 vCPUs (AMD EPYC).", "Our DFT code, r²SCAN single point with band energies (8 atoms, 5×5×5 k-mesh, bands at 4 k-points): 5 s on 4 vCPUs (Intel Xeon 6975P-C).", "Our DFT code, r²SCAN DFPT Γ-point phonons, permittivity and Born charges with their ground state (8 atoms, 5×5×5 k-mesh, further k-points of its own for the field's response): 43 s on 4 vCPUs (AMD EPYC 9R45).", "pydefect, finite-size charge corrections, 22 runs: 2 to 5 s each on 4 vCPUs, summing to 59 s.", "Its runs, timed or not, include those on the perfect crystal, and any on an element, but not those behind its hull of competing phases."]}}